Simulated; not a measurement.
{"material": "amorphous SiO₂/largely crystalline HfO₂ with an oxide layer of 75% Ac and 25% Ga", "family": "dipole layers between amorphous silica and largely crystalline hafnia", "design": {"dopant": "Ac", "codopant": "Ga", "share": 25}, "added_cations_1e14_per_cm2": {"Ac": 5.44, "Ga": 1.81}, "method": "Learned potentials made this structure. NEP89 quenched the two films, and PET-MAD relaxed them, and then, with every mass set to 25 u, melted the middle of the stack at 5000 K, held it at 3200 K for 4.5 ps, cooled it to 1400 K in 9 ps and then to 100 K, and relaxed it. r²SCAN at 500 eV (PAW, Γ point, dipole correction) then relaxed it for up to 12 steps, towards 0.12 eV/Å. Atoms tagged 0 stayed where the potentials put them, and those tagged 2 moved as one body. The undoped stacks' and crystalline oxides' values were calculated beforehand in the DFT code, with the same PAW files. A threshold shift is the vacuum step of a blank, which is the same stack with a layer of HfO₂, less this stack's.", "check_against_measurements": "This method missed its check: for six elements, differences between mean shifts were 0.32 V off, where 0.25 was allowed and predicting no change gives 0.44. That supports a large change's direction, and not its size. The other quantities are unchecked. No measured shift was compared for Ac. No measured shift was compared for Ga.", "limits": "There is no silicon channel, gate metal or fixed charge, and the layer was put at the interface by hand. The potentials have no explicit long-range electrostatics. PET-MAD's energies favour large dipoles more than r²SCAN's do, so it probably exaggerates differences between layers. The slab's free faces can set its gap. The melt's height is fixed by an assumed volume for each oxide, which the added thickness mostly repeats.", "note": "This is one small glass. Its step scatters from glass to glass by 0.6 to 1.2 V, depending on the layer, so only the mean of many is a prediction. A state's shares are as the DFT code divides it among the atoms, and another division would give other shares.", "zero_of_the_shifts": "The blank only adds HfO₂ to HfO₂, which should shift nothing, yet its vacuum step lies 0.26 ± 0.05 V from that of the stack with no layer, for an unknown cause. So the zero of these shifts is unsure by about that much, and those from the blank were mostly more negative than the measured ones.", "threshold_shift_of_all_cells_V": {"mean": -0.491, "standard_error": 0.072, "cells": 126, "mean_from_the_stack_with_no_layer": -0.238}, "r2SCAN": {"vacuum_step_hafnia_less_silica_eV": -1.351, "slab_gap_eV": 3.539, "highest_filled_state_shares": {"O": 0.93, "Si": 0.01, "Hf": 0.0, "Ac": 0.05, "Ga": 0.01}, "lowest_empty_state_shares": {"O": 0.54, "Si": 0.01, "Hf": 0.38, "Ac": 0.07, "Ga": 0.01}, "threshold_shift_V": -0.49, "largest_force_left_eV_per_angstrom": 0.079, "dopants": {"Ac": {"effective_coordination_number": 5.35, "oxygen_bond_angstrom": 2.519, "share_of_its_oxygens_on_Si": 0.42, "share_of_its_oxygens_on_Hf": 0.5}, "Ga": {"effective_coordination_number": 4.22, "oxygen_bond_angstrom": 1.853, "share_of_its_oxygens_on_Si": 0.11, "share_of_its_oxygens_on_Hf": 0.67}}, "Si_O_Si_bridges": 44, "oxygens_on_one_Si": 9, "O_O_bonds": 0}, "structure_from_the_learned_potentials": {"cell_angstrom": [10.5, 10.5, 30.0], "elements": "O Si O Si O O Si Si O Si O Si O O O O Si O O O O Si Si O O O Si O O O O O Si O O O O Si O O O O Si O O Si Si Si O O O Si O O Si O O O O O O Si Si O O O O O Si Si Si Si O Hf O O Hf O O O Hf Hf O O O Hf O Hf O Hf O O Hf O O O O Hf O O O O O Hf Hf O O Hf Hf O O Hf Hf O Hf O O Hf O O O O O O O O Hf O Hf O Hf O O O O O O Hf O O O Hf Hf Hf Ac O O Ac O Ga O O O O O Ga O O Ac Ac O Ac O Ac", "tags": "00111000011111000101011110011001010101110110101111110011011000000000001111222222211212111121222212111111212122222222212111122221112212121111211111111111111111111111", "positions_angstrom": [[10.264, 2.8, 5.657], [2.263, 7.018, 7.201], [4.689, 3.949, 10.965], [8.852, 10.097, 11.391], [3.913, 6.535, 11.044], [3.798, 2.827, 8.446], [10.419, 5.594, 7.696], [8.931, 3.667, 6.165], [3.517, 6.931, 6.198], [5.153, 5.482, 11.11], [2.489, 2.859, 10.706], [3.998, 2.744, 10.067], [7.977, 3.804, 11.991], [5.023, 9.543, 11.078], [2.628, 7.058, 8.781], [5.298, 7.05, 8.022], [6.586, 6.3, 8.614], [4.634, 9.814, 15.522], [7.691, 7.498, 8.679], [8.691, 6.143, 10.775], [1.378, 5.684, 7.018], [4.077, 0.634, 14.799], [8.486, 9.235, 14.518], [8.959, 2.405, 10.0], [10.477, 10.438, 11.102], [4.754, 1.205, 6.505], [3.985, 2.627, 6.842], [7.387, 0.106, 10.662], [4.957, 1.998, 14.965], [5.816, 10.239, 8.475], [1.142, 0.468, 6.287], [6.25, 5.786, 12.317], [9.658, 3.0, 8.727], [4.179, 0.457, 13.123], [2.437, 2.69, 6.293], [5.046, 1.51, 10.351], [10.167, 6.987, 8.473], [7.912, 5.482, 12.067], [3.205, 8.554, 12.907], [9.964, 8.692, 14.925], [7.506, 3.908, 5.379], [1.459, 8.077, 10.775], [5.852, 0.07, 10.089], [3.308, 9.922, 7.597], [2.616, 1.062, 15.346], [5.055, 7.336, 6.435], [1.211, 9.712, 10.323], [8.991, 7.334, 9.64], [6.234, 5.607, 9.962], [8.884, 1.392, 12.3], [9.078, 8.665, 10.488], [1.654, 3.987, 11.563], [1.452, 8.335, 6.693], [1.031, 9.946, 8.693], [2.418, 6.796, 10.339], [2.562, 10.368, 10.965], [5.306, 8.948, 6.211], [1.598, 5.465, 10.785], [8.708, 5.841, 13.405], [5.923, 6.235, 5.569], [10.247, 4.506, 8.879], [1.723, 9.815, 7.272], [6.281, 4.722, 6.14], [6.855, 5.044, 7.63], [4.933, 3.802, 6.212], [8.547, 2.899, 7.548], [9.44, 5.187, 6.475], [0.447, 2.175, 8.142], [0.943, 2.064, 6.572], [4.836, 10.209, 7.169], [3.678, 9.807, 12.03], [9.198, 2.763, 11.539], [8.85, 0.56, 18.544], [2.296, 6.366, 20.489], [0.606, 6.452, 24.557], [0.601, 8.894, 24.619], [9.355, 2.506, 24.196], [2.351, 6.501, 22.599], [4.101, 6.451, 24.556], [2.352, 1.254, 22.615], [2.352, 7.747, 24.188], [8.962, 1.584, 16.677], [0.149, 0.9, 16.425], [9.352, 9.226, 22.806], [3.771, 2.42, 20.176], [5.854, 2.506, 24.196], [4.062, 0.019, 20.942], [5.569, 1.356, 20.433], [7.661, 5.736, 20.765], [0.506, 3.945, 18.595], [5.849, 6.505, 22.598], [9.638, 5.507, 18.862], [0.605, 5.088, 23.081], [2.352, 3.972, 22.799], [7.603, 8.894, 24.621], [0.603, 3.65, 24.615], [7.601, 0.213, 20.931], [9.352, 7.75, 24.189], [7.575, 5.232, 17.223], [0.749, 2.374, 19.847], [6.243, 8.201, 19.398], [5.788, 5.482, 18.973], [8.531, 3.072, 20.481], [7.727, 4.346, 19.127], [4.103, 10.34, 23.097], [0.554, 0.074, 20.98], [9.355, 6.502, 22.602], [4.264, 4.082, 19.148], [7.604, 10.342, 23.099], [5.854, 3.976, 22.802], [7.604, 1.208, 24.574], [2.353, 2.504, 24.197], [0.603, 10.34, 23.098], [9.356, 3.972, 22.797], [7.606, 5.088, 23.078], [0.606, 1.207, 24.573], [4.101, 8.892, 24.617], [9.491, 1.419, 20.44], [4.104, 1.206, 24.572], [4.96, 7.163, 16.753], [4.154, 5.208, 20.966], [1.288, 3.566, 16.924], [2.485, 0.456, 18.458], [5.854, 9.23, 22.809], [7.606, 3.651, 24.612], [5.853, 1.258, 22.615], [5.852, 7.748, 24.188], [6.118, 3.031, 19.413], [7.559, 9.648, 19.264], [8.109, 0.241, 15.236], [4.102, 5.088, 23.08], [2.352, 9.227, 22.806], [9.131, 3.169, 17.928], [9.354, 1.253, 22.616], [0.89, 7.527, 19.749], [7.601, 6.454, 24.552], [3.824, 7.596, 20.06], [2.281, 0.974, 20.349], [0.562, 5.28, 21.027], [2.734, 6.301, 14.885], [4.102, 3.649, 24.613], [8.308, 5.032, 15.324], [5.63, 6.726, 20.511], [9.627, 6.693, 20.476], [2.923, 3.853, 15.317], [2.124, 4.326, 13.041], [10.1, 5.911, 15.688], [0.964, 6.929, 13.702], [8.933, 8.202, 19.271], [5.743, 5.529, 16.847], [7.321, 8.234, 14.946], [5.906, 0.268, 18.796], [2.351, 4.955, 19.022], [1.89, 8.877, 16.829], [8.332, 3.008, 15.2], [1.759, 0.208, 16.744], [6.27, 5.287, 15.017], [4.473, 4.169, 17.167], [10.398, 7.714, 17.23], [6.881, 1.763, 13.654], [0.111, 3.484, 11.699], [5.04, 7.536, 14.412], [8.425, 9.515, 12.876], [4.158, 8.975, 18.003]]}, "structure_after_r2SCAN": {"cell_angstrom": [10.5, 10.5, 30.0], "elements": "O Si O Si O O Si Si O Si O Si O O O O Si O O O O Si Si O O O Si O O O O O Si O O O O Si O O O O Si O O Si Si Si O O O Si O O Si O O O O O O Si Si O O O O O Si Si Si Si O Hf O O Hf O O O Hf Hf O O O Hf O Hf O Hf O O Hf O O O O Hf O O O O O Hf Hf O O Hf Hf O O Hf Hf O Hf O O Hf O O O O O O O O Hf O Hf O Hf O O O O O O Hf O O O Hf Hf Hf Ac O O Ac O Ga O O O O O Ga O O Ac Ac O Ac O Ac", "tags": "00111000011111000101011110011001010101110110101111110011011000000000001111222222211212111121222212111111212122222222212111122221112212121111211111111111111111111111", "positions_angstrom": [[10.264, 2.8, 5.657], [2.263, 7.018, 7.201], [4.701, 3.948, 10.976], [8.857, 10.093, 11.424], [3.928, 6.532, 11.052], [3.798, 2.827, 8.446], [10.419, 5.594, 7.696], [8.931, 3.667, 6.165], [3.517, 6.931, 6.198], [5.171, 5.476, 11.122], [2.528, 2.835, 10.727], [4.025, 2.738, 10.074], [8.064, 3.791, 12.03], [5.082, 9.548, 11.036], [2.628, 7.058, 8.781], [5.298, 7.05, 8.022], [6.586, 6.3, 8.614], [5.02, 10.07, 15.286], [7.691, 7.498, 8.679], [8.679, 6.053, 10.686], [1.378, 5.684, 7.018], [4.232, 0.796, 14.599], [8.809, 9.366, 14.559], [8.944, 2.416, 9.989], [10.494, 10.359, 11.1], [4.754, 1.205, 6.505], [3.985, 2.627, 6.842], [7.437, 0.105, 10.628], [5.023, 2.23, 14.698], [5.816, 10.239, 8.475], [1.142, 0.468, 6.287], [6.314, 5.784, 12.285], [9.658, 3.0, 8.727], [4.164, 0.607, 12.952], [2.437, 2.69, 6.293], [5.09, 1.522, 10.303], [10.167, 6.987, 8.473], [7.981, 5.467, 12.05], [3.348, 8.634, 12.894], [10.367, 8.961, 14.71], [7.506, 3.908, 5.379], [1.494, 8.05, 10.793], [5.903, 0.094, 10.076], [3.308, 9.922, 7.597], [2.809, 1.146, 15.271], [5.055, 7.336, 6.435], [1.237, 9.678, 10.316], [8.986, 7.317, 9.651], [6.198, 5.591, 9.933], [8.964, 1.354, 12.246], [9.03, 8.598, 10.582], [1.697, 3.992, 11.557], [1.452, 8.335, 6.693], [1.031, 9.946, 8.693], [2.442, 6.768, 10.331], [2.602, 10.347, 10.888], [5.306, 8.948, 6.211], [1.637, 5.419, 10.698], [8.813, 5.925, 13.323], [5.923, 6.235, 5.569], [10.247, 4.506, 8.879], [1.723, 9.815, 7.272], [6.281, 4.722, 6.14], [6.855, 5.044, 7.63], [4.933, 3.802, 6.212], [8.547, 2.899, 7.548], [9.44, 5.187, 6.475], [0.447, 2.175, 8.142], [0.943, 2.064, 6.572], [4.836, 10.209, 7.169], [3.746, 9.868, 11.963], [9.255, 2.748, 11.518], [9.113, 0.812, 18.533], [2.565, 6.627, 20.392], [0.882, 6.743, 24.49], [0.877, 9.184, 24.552], [9.632, 2.796, 24.129], [2.628, 6.792, 22.532], [4.377, 6.741, 24.489], [2.629, 1.544, 22.548], [2.628, 8.038, 24.121], [9.34, 1.792, 16.672], [0.404, 0.844, 16.516], [9.628, 9.517, 22.739], [4.028, 2.636, 20.038], [6.131, 2.796, 24.13], [4.335, 0.278, 20.898], [5.834, 1.599, 20.36], [7.928, 5.98, 20.731], [0.795, 4.19, 18.53], [6.125, 6.796, 22.531], [9.89, 5.75, 18.808], [0.881, 5.379, 23.014], [2.629, 4.262, 22.732], [7.88, 9.184, 24.554], [0.879, 3.941, 24.548], [7.86, 0.457, 20.891], [9.629, 8.04, 24.122], [7.85, 5.329, 17.177], [1.05, 2.622, 19.788], [6.522, 8.455, 19.367], [6.072, 5.719, 18.911], [8.779, 3.32, 20.501], [8.007, 4.571, 19.103], [4.379, 10.631, 23.03], [0.823, 0.338, 20.926], [9.632, 6.792, 22.535], [4.54, 4.322, 19.074], [7.88, 10.632, 23.032], [6.13, 4.267, 22.735], [7.88, 1.499, 24.507], [2.63, 2.794, 24.13], [0.879, 10.631, 23.031], [9.633, 4.262, 22.73], [7.882, 5.378, 23.011], [0.882, 1.497, 24.506], [4.377, 9.183, 24.55], [9.777, 1.7, 20.352], [4.38, 1.497, 24.505], [5.324, 7.349, 16.689], [4.421, 5.454, 20.906], [1.495, 3.645, 16.881], [2.76, 0.58, 18.393], [6.13, 9.521, 22.742], [7.883, 3.941, 24.545], [6.13, 1.548, 22.548], [6.128, 8.039, 24.121], [6.386, 3.282, 19.398], [7.824, 9.915, 19.227], [8.452, 0.366, 15.324], [4.379, 5.378, 23.013], [2.628, 9.517, 22.739], [9.433, 3.341, 17.991], [9.63, 1.543, 22.549], [1.15, 7.767, 19.66], [7.877, 6.744, 24.485], [4.102, 7.823, 19.949], [2.555, 1.19, 20.244], [0.849, 5.545, 20.974], [3.347, 6.353, 14.68], [4.378, 3.94, 24.546], [8.632, 5.24, 15.28], [5.906, 6.962, 20.431], [9.899, 6.947, 20.4], [3.189, 3.967, 15.223], [2.158, 4.408, 13.014], [10.407, 6.13, 15.654], [1.442, 7.149, 13.716], [9.184, 8.468, 19.279], [6.04, 5.686, 16.765], [7.878, 8.259, 15.248], [6.185, 0.534, 18.727], [2.631, 5.201, 18.941], [2.214, 8.936, 16.71], [8.729, 3.202, 15.212], [2.062, 0.259, 16.675], [6.591, 5.432, 14.966], [4.769, 4.338, 17.112], [10.541, 8.028, 17.129], [7.169, 1.881, 13.836], [0.174, 3.436, 11.664], [5.441, 7.656, 14.325], [8.375, 9.582, 12.948], [4.516, 9.187, 17.883]]}, "run_times": ["melt and quench of 2 cells with the learned potential PET-MAD, 64 runs (164 atoms): 3,773 to 7,438 s each on 4 vCPUs (AMD EPYC).", "r²SCAN relaxation, 128 runs (164 atoms): 340 to 8,489 s each on 16 vCPUs (AMD EPYC, Intel Xeon).", "HSE06 single point, 4 runs (164 atoms): 819 to 1,460 s each on 16 vCPUs (AMD EPYC)."]}